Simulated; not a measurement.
{"formula": "Ba3ScMo2O9", "space_group": "Cm", "property": "magnetic ordering temperature, exchange couplings and magnons", "method": {"name": "r²SCAN+U (U = 2.7 eV on Mo) fit to collinear orders' energies, with a classical Monte Carlo", "program": "The DFT code and UppASD 6.0.2", "known_error": "On oxides and fluorides with a U it was mostly too low, and came within a quarter of the measured ordering temperature for 7 of 9 in our first test but only 1 of 11 in a second, where it gave 0.1 to 2 times the measured one, and it was far too high for a ferromagnetic iodide."}, "notes": ["These values belong to the calculated collinear order, which may well not be the real one, and another order would have others.", "The couplings are from the energies of collinear orders, with the relaxed crystal held. 24 runs were made, in cells of up to 60 atoms. The k-meshes have 12 to 24 points.", "The model leaves out anisotropy, which can hold a collinear order against a small gain.", "The Curie–Weiss temperature is much rougher than an ordering temperature, and can have the wrong sign where couplings compete.", "A coupling's neighbours are the number of such pairs that an atom of its first site has, on average.", "With a U the couplings and magnons may still be too strong. Classical spins order too low, which can hide that in the temperature.", "An element's sites are numbered as they come in the structure.", "The remaining notes are on the crystal's structure and ground state.", "The gap in r²SCAN+U may be too narrow, but a U on Mo or W can also open a gap in a crystal that is really a metal.", "r²SCAN+U can choose the wrong magnetic order, or give one to a crystal that really has none.", "With a U, an order of the d orbitals can distort a crystal far more than it really does."], "caution": "Some of these results are doubtful; see the notes after them.", "values": {"neel_temperature_K": null, "mean_field_temperature_K": null, "curie_weiss_temperature_K": -6.9, "model_keeps_the_order": false, "magnon_bandwidth_meV": null, "mean_spins_with_what_they_induce_μB": {"Mo1": 2.0, "Mo2": 1.0}, "chief_couplings": [{"pair": "Mo1–Mo2", "distance_Å": 4.1, "neighbours": 2, "spins": "parallel", "J_meV": 16.3}, {"pair": "Mo1–Mo2", "distance_Å": 4.1, "neighbours": 1, "spins": "opposed", "J_meV": 13.7}, {"pair": "Mo1–Mo2", "distance_Å": 5.79, "neighbours": 1, "spins": "opposed", "J_meV": 1.9}, {"pair": "Mo1–Mo2", "distance_Å": 5.79, "neighbours": 2, "spins": "parallel", "J_meV": 1.5}, {"pair": "Mo2–Mo2", "distance_Å": 5.79, "neighbours": 2, "spins": "parallel", "J_meV": -13.1}, {"pair": "Mo1–Mo1", "distance_Å": 5.79, "neighbours": 4, "spins": "opposed", "J_meV": -11.7}]}, "structure": {"cell": {"a": 10.034, "b": 5.789, "c": 7.092, "beta": 90.03}, "sites": [["Ba", "2a", 0, 0, 0], ["Ba", "2a", 0.3306, 0, 0.6601], ["Ba", "2a", 0.6644, 0, 0.3325], ["Sc", "2a", 0.0009, 0, 0.4943], ["Mo", "2a", 0.3314, 0, 0.1648], ["Mo", "2a", 0.6648, 0, 0.8311], ["O", "2a", 0.1649, 0, 0.3297], ["O", "2a", 0.51, 0, 0.9935], ["O", "2a", 0.8202, 0, 0.676], ["O", "4b", 0.0809, 0.2576, 0.6723], ["O", "4b", 0.2501, 0.2488, 0.9956], ["O", "4b", 0.4104, 0.2441, 0.3261]], "relaxed_in": "r²SCAN+U (U = 2.7 eV on Mo)", "starting_structure": "a calculated one from the Alexandria database"}, "ground_state": {"method": "r²SCAN+U", "program": "dft", "energy_above_hull_meV_per_atom": 0, "magnetic_order": "antiferromagnetic"}, "notes_on_the_results": {"notes": ["They are fitted to E = −Σ J e·e over pairs of unit vectors, so a positive J favours parallel spins. There are 7 couplings, out to 5.8 Å, which take in those of longer bonds. Of the couplings, 1 is too small to tell from none, and taken as none. The fit has no separate term for one bond within that reach, at 5.79 Å, so its coupling is either missing or taken in by others. The fit misses the energies by 1.1 meV per spin, where those energies span 64 meV per spin. So large a misfit could hide weak couplings that matter, so the results are rough.", "All of one atom's couplings add up to: Mo1 +66.5, Mo2 −6.47 meV. In such a sum each counts as positive where it favours this order. In the model, parallel spins lie 7.7 meV per spin above this order, with the structure held.", "Cooled in UppASD, the model ends in a spiral or canted state, 6.4 meV per spin below this order. That gain is 30.0% of the cooled state's energy. In that state the Mo1–Mo2 pairs at 4.10 Å that are parallel in this order have a mean cosine of +0.35, and the Mo2–Mo2 pairs at 5.79 Å that are parallel in this order have a mean cosine of −0.74.", "In a classical Monte Carlo (UppASD) the cooled state orders at 83 K, against 200 K in mean field. Since that state isn't the collinear order that was calculated, neither of its temperatures is given as a value.", "With the same couplings, quantum spins that all had one S would have mean-field and Curie–Weiss temperatures (S + 1)/S times as large as these classical ones. But the model's moments differ in size, and if the real spins do too, no such factor holds.", "The remaining notes are on the crystal's structure and ground state.", "The crystal's relaxation began in space group P-3m1 with 15 atoms in the primitive cell, and didn't keep that symmetry."]}, "run_times": {"this_property": ["r²SCAN+U single point, 24 runs (spin-polarised): from 20 s (30 atoms, 24 k-points) to 64 s (60 atoms, 18 k-points) on 16 vCPUs, summing to 15 min.", "UppASD, classical Heisenberg Monte Carlo temperature scan with the model's ground state (4 spins and 18 couplings per cell, supercells of some thousands of spins): 29 s on 16 vCPUs (AMD EPYC).", "Together these used 4.2 vCPU-hours."]}}